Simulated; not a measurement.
{"formula": "BaIrAl9", "space_group": "P6_3/mmc", "property": "surface energy and work function", "of": {"face": "(1 0 -1 0)", "termination": "half a plane of Ba, with Al at 0.35 Å beneath it as cut"}, "method": {"name": "r²SCAN on a slab", "program": "dft", "known_error": "In our r²SCAN tests, work functions were 0.2 eV too low on average and up to 0.7 (37 faces of 16 crystals), and five elements' mean surface energies within 21% of measurement; compounds' are untested."}, "notes": ["The surface stress is rough: in our test on one face of a metal, it went from 0.8 to 1.9 N/m with the mesh and the thickness.", "The cut leaves half of one plane on each side, and a face that ends in a whole plane can have very different values.", "The cut breaks 25.2 Ba–Al (3.41 to 3.80 Å), 18.9 Al–Al (2.77 to 2.99 Å) and 3.1 Ir–Al (2.54 Å) bonds per nm², for the two new faces together.", "The slab is bare and stoichiometric. A learned potential (PET-OMat) chose its cut and starting positions, from which r²SCAN relaxed it. A reconstruction may have been missed, and no other thickness was tried.", "The values leave out spin–orbit coupling."], "structure": {"cell": {"a": 7.577, "c": 8.392}, "sites": [["Ba", "2b", 0, 0, 0.25], ["Ir", "2c", "1/3", "2/3", 0.25], ["Al", "6h", 0.5268, 0.0536, 0.25], ["Al", "12k", 0.2104, 0.4208, 0.0117]], "relaxed_in": "r²SCAN", "starting_structure": "a guess, made by putting other elements into another crystal's structure, and relaxing or resizing it with learned potentials", "slab": {"atoms": 44, "thickness_A": 13.1, "surface_cell": {"a": 7.58, "b": 8.39, "gamma": 90.0}}}, "values": {"surface_energy_J_per_m2": 0.96, "work_function_eV": 2.53, "tensile_surface_stress_averaged_over_directions_N_per_m": 0.4, "outer_atoms_move_out_from_slab_middle_A": {"Ba": -0.14}}, "ground_state": {"method": "r²SCAN", "program": "dft", "energy_above_hull_meV_per_atom": 0, "magnetic_order": "none"}, "notes_on_the_results": {"notes": ["Another cut of this face gives 1.01 J/m², as the mean of its two sides."]}, "run_times": {"this_property": ["The learned potential PET-OMat, first guess at the structure, which DFT may not use (22 atoms): 9 s on 4 vCPUs (AMD EPYC).", "The learned potential PET-OMat, screening and relaxations of candidate slabs, 3 runs (at most 112 atoms): from 41 s (1 face) to 4.6 min (13 faces) on 16 vCPUs (AMD EPYC), summing to 8.4 min.", "r²SCAN relaxation in a fixed cell, 4 runs (cell with vacuum): from 30 s (44 atoms, 25 k-points, 4 steps) to 50 s (44 atoms, 25 k-points, 5 steps) on 16 vCPUs, summing to 2.5 min.", "r²SCAN single point, 7 runs: from 9 s (22 atoms, 8×8×8 k-mesh) to 46 s (44 atoms, 56 k-points, cell with vacuum) on 16 vCPUs (AMD EPYC), summing to 3.8 min.", "Together these used 3.9 vCPU-hours.", "These runs were for 4 cuts of its faces together."]}}